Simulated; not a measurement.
{"formula": "AgSbH2F8", "space_group": "P-1", "property": "electric field gradients and quadrupole couplings", "method": {"name": "r²SCAN+rVV10", "program": "dft", "known_error": "In our tests on 74 crystals, 83 quadrupole couplings of various elements lay typically 10% from the measured ones, and within 25% four times in five, though small ones can be far off."}, "notes": ["The gradients are for atoms at rest. Vzz is the tensor's principal value of largest size. A coupling is the size of eQVzz/h, for the isotope's tabulated quadrupole moment Q (Stone, IAEA, INDC(NDS)-0833, 2021). A site's number counts its element's sites in the structure's order.", "Spin–orbit coupling is left out, which can move the gradients at and beside Sb. In our tests it moved some heavy elements' by next to nothing, and Bi's in Bi₂Se₃ by over half.", "Our tests had no ²H.", "The remaining notes are on the crystal's structure and ground state.", "r²SCAN+rVV10 puts Cu's and Ag's filled d levels too high, so such a compound's gap is typically 1 to 2 eV too narrow, and can close."], "caution": "Some of these results are doubtful; see the notes after them.", "structure": {"cell": {"a": 4.707, "b": 4.752, "c": 7.098, "alpha": 90.98, "beta": 94.48, "gamma": 108.4}, "sites": [["Ag", "1a", 0, 0, 0], ["Sb", "1b", 0, 0, 0.5], ["H", "2i", 0.3255, 0.5833, 0.8235], ["F", "2i", 0.2157, 0.2269, 0.3085], ["F", "2i", 0.2475, 0.7595, 0.5079], ["F", "2i", 0.2527, 0.2499, 0.7027], ["F", "2i", 0.335, 0.6992, 0.9348]], "relaxed_in": "r²SCAN+rVV10", "starting_structure": "a calculated one from the Alexandria database"}, "values": {"sites": {"Ag": {"Vzz_1e21_V_per_m2": 5.15, "asymmetry": 0.95}, "Sb": {"Vzz_1e21_V_per_m2": -7.89, "asymmetry": 0.96, "Vzz_axis": "towards a neighbouring F", "isotope": "121Sb", "quadrupole_coupling_size_MHz": 104, "highest_NQR_line_MHz": 27.6}, "H": {"Vzz_1e21_V_per_m2": 3.89, "asymmetry": 0.01, "isotope": "2H", "quadrupole_coupling_size_MHz": 0.269, "highest_NQR_line_MHz": 0.202}, "F1": {"Vzz_1e21_V_per_m2": 14.9, "asymmetry": 0.26}, "F2": {"Vzz_1e21_V_per_m2": 16.6, "asymmetry": 0.06}, "F3": {"Vzz_1e21_V_per_m2": 14.6, "asymmetry": 0.1}, "F4": {"Vzz_1e21_V_per_m2": 22.5, "asymmetry": 0.1}}}, "ground_state": {"method": "r²SCAN+rVV10", "program": "dft", "energy_above_hull_meV_per_atom": 40, "magnetic_order": "none"}, "notes_on_the_results": {"notes": ["By Löwdin's projections, Sb's p orbital along the axis of Vzz holds 0.49 electrons, and the two across it 0.49 each on average. These counts move charge from anions to cations, so they compare only between sites with like neighbours, and to about 0.03 electron. In our tests an imbalance of under 0.2 electron followed the gradient poorly.", "Where the asymmetry is near 1, Vzz's sign and axis say little."]}, "run_times": {"this_property": ["r²SCAN+rVV10 single point with electric field gradients (12 atoms, 280 k-points): 5 s on 16 vCPUs (AMD EPYC).", "r²SCAN+rVV10 single point (12 atoms, 280 k-points): 15 s on 16 vCPUs (Intel Xeon).", "Together these used 5.3 vCPU-minutes."]}}